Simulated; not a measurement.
{"formula": "La2O", "space_group": "P4/mmm", "property": "band gap", "method": {"name": "HSE06, without phonons or spin–orbit coupling", "program": "dft", "known_error": "In our tests HSE06 closed several narrow gaps, of up to 0.3 eV, and an optical one of 0.75 eV. A zero can also be false where the real crystal has a lower symmetry."}, "notes": ["The calculation keeps the crystal's symmetry, so it could miss a gap that needs orbitals or charges to order, or atoms to pair."], "structure": {"cell": {"a": 3.674, "c": 5.127}, "sites": [["La", "1a", 0, 0, 0], ["La", "1d", 0.5, 0.5, 0.5], ["O", "1b", 0, 0, 0.5]], "relaxed_in": "r²SCAN", "starting_structure": "a calculated one from the Alexandria database"}, "values": {"band_gap_eV": 0.0}, "ground_state": {"method": "r²SCAN", "program": "dft", "energy_above_hull_meV_per_atom": 40, "band_gap_eV": 0.0, "magnetic_order": "none"}, "run_times": {"this_property": ["HSE06 single point with band energies (3 atoms, 216 k-points, bands at 7 k-points): 48 s on 16 vCPUs (AMD EPYC)."]}}